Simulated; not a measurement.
{"reaction": "[Ca(C₂O₄)(H₂O)₆] ⇌ [Ca(C₂O₄)(OH)(H₂O)₅]⁻ + H⁺", "what": "Loss of a proton from Ca(II) with 1 × oxalate, at a net charge of 0", "ligand": {"name": "oxalate", "as_a_neutral_molecule": "C₂H₂O₄", "SMILES_without_its_movable_protons,_and_with_its_donors_numbered": "[O-:1]C(=[O:2])C([O-:3])=[O:4]"}, "about": "An equilibrium in water at 25 °C and infinite dilution, of the sort that decides what wet etches, cleans and polishes dissolve and keep in solution. A complex here has one central atom, and is given in its lowest form found, with whatever number of bound waters that has. Ions and ligands are crossed to fill series, so many of these species would really precipitate, polymerise or react further, or form too slowly to be seen, and none of that is considered.", "series": ["Loss of a proton from M(II) with 1 × oxalate, at a net charge of 0", "Loss of a proton from Ca(II) with 1 × L, at a net charge of 0", "Loss of a proton from Ca(II) with n × oxalate, at a net charge of +2 − 2n", "Loss of a proton from Ca(II) with 1 × oxalate, at a net charge of q"], "method": {"solvent": "There are two models of the water, both inside a continuum. The fuller one gives each solute 12 explicit outer waters, beyond any that are bound to its centre. The other has no outer waters. The continuum has no hydrogen bonds, and hydrates small or highly charged ions too weakly, so without outer waters a reaction that neutralises charge is often too favourable by many powers of ten.", "structures": "The learned potential OrbMol-v2, with a cheap continuum and corrections from DFT, searched the number of bound waters, the donors, the protons' places, the shape and the conformation. The lowest forms were then relaxed in B3LYP-D4 by PySCF, in C-PCM water with SMD's radii, with def2-SVP on H to F, def2-TZVP on heavier atoms (less the main groups' f functions), and diffuse functions on N, chalcogens and halogens. They were ranked by their free energy in ωB97M-V, the main method, less 8 kJ/mol for each bound water, which is our estimate of its gain from outer waters. The lowest was given outer waters, as were any close second and any likely form with one or two more bound waters, which may last only among outer ones. The lowest of those was then taken, by that method and the potential's vibrations, or by DFT's own where those were in doubt. It's used in every method. The model with no outer waters uses the form from which that cluster was begun, which needn't be its own lowest. Except under its clusters, a species is described below as it is with no outer waters.", "outer_waters": "The learned potential searched about 250 arrangements of the outer waters on that form, and B3LYP-D4 relaxed the whole of the likeliest cluster in which the solute keeps its protons and ligands. Its vibrations are from one-sided differences of DFT's forces, less the potential's estimate of their anharmonic error. A solute X has the chemical potential of X(H₂O)₁₂, less that of (H₂O)₁₂ at a twelfth of the liquid's concentration. One minimum so stands for the liquid's many arrangements. Bound waters may come off as it relaxes, which leaves more than 12 outer ones, and those further ones are subtracted at water's own chemical potential. The solute's conformation isn't searched again among the waters, so it may keep an inner hydrogen bond that they would really open. A free ligand, or an ion with only water's ligands, usually has the mean of two or three independent searches. Any CCSD(T) value with outer waters is ωB97M-V's, plus what CCSD(T) changes in the reaction without them, in which each proton is for this counted as H₃O⁺ less H₂O. There is none if a species has another form among the waters.", "free_energies": "All methods share the terms for nuclear motion: a rigid rotor with B3LYP-D4's unscaled harmonic vibrations, from differences of its forces, with Grimme's free-rotor entropy for modes under about 100 cm⁻¹. Small imaginary wavenumbers, which waters' nearly free turns often give, count as real. The terms include the spin's multiplicity and the symmetry number, which for a complex and its clusters is that of its donors on the nearest ideal polyhedron, halved if it's chiral and its ligand isn't. A linear complex has the whole molecule's, if that is larger. Other forms, conformers and orbital degeneracy aren't counted. Solutes are at 1 mol/L, and water is the pure liquid.", "energies": "Final energies are single points by PySCF, in the def2-TZVPD basis with density fitting, in SMD's continuum of water at 25 °C, with SMD18's radii for Br and I and at least 2 Å for each metal. Elements past Kr have def2's scalar-relativistic core potentials, and there is no other relativity, no spin–orbit coupling and no counterpoise correction. The second continuum is C-PCM, with 1.2 times the van der Waals radii (1.32 Å for H, and at least 2.4 Å for metals) and no surface tensions. The values in a vacuum are on the same structures. There most ions with two or more negative charges don't bind their last electrons, which only the basis holds in.", "water": "With outer waters, a water molecule's chemical potential is the step from (H₂O)₁₂ to (H₂O)₁₃, by the means of about 16 searches of each. Without them, it's that of one molecule in the continuum, at 55.34 mol/L.", "protons": "With outer waters, the proton's chemical potential is calculated, as the step from (H₂O)₁₂ to H⁺(H₂O)₁₂. Without them it isn't calculated: its hydration free energy is −1112.5 kJ/mol, which Tissandier and colleagues derived from measurements (as given by Kelly, Cramer and Truhlar, J. Phys. Chem. B 111, 408).", "properties": "Charges, spins and Wiberg's bond orders are of ωB97M-V's orbitals in SMD, in intrinsic atomic orbitals that are built on the free atoms' Hartree–Fock orbitals. The frontier levels are that calculation's too, where the lowest empty one is often a diffuse state, and the dipole is about the centre of mass.", "tests": "Of 464 species that were searched again with twice the starts, 13 came out over 14 kJ/mol lower with outer waters, which is 2.5 powers of ten in a constant, and 13 as much higher. The largest fall was 25 kJ/mol. Of 925 searches of outer waters on ions that had several, 1 ended over 25 kJ/mol above their middle one, or the lower of two. Such a stray is left out, but wouldn't be noticed in a complex with a ligand, which nearly always has only one. In 189 reactions with no outer waters, ωB97M-V/def2-QZVPPD was 2.9 kJ/mol from the main method on average (4.2% of their free energies' mean size). In 189 reactions with no outer waters, ωB97M-V by Psi4 was 0.9 kJ/mol from the main method on average (1.3% of their free energies' mean size).", "runs": "The runs below include those on rival forms, whose warnings needn't apply to the forms that are used."}, "results": [{"model": "with 12 outer waters", "equation": "[Ca(C₂O₄)(H₂O)₆] ⇌ [Ca(C₂O₄)(OH)(H₂O)₅]⁻ + H⁺", "known_error": "Against 183 pKa values of complexes and oxoacids that were measured, or follow from measured constants, ωB97M-V's values with 12 outer waters were 1.6 powers of ten off on average (26% of their mean size), with a mean error of −0.3. The other methods' average misses were: PBE0-D3(BJ) 2.2, r²SCAN-D4 2.6, CCSD(T) 2.1 (on 81). Between like-charged cases that differ only in the ion or the ligand, the 1548 changes were off by 55% of their measured mean size, and 90% of the 1221 of a power of ten or more had the right sign. Within one oxidation state, the 563 changes were off by 80% of their measured mean size, and 85% of the 362 of a power of ten or more had the right sign. The check of ωB97M-V, whose marks were 2 powers of ten, 50% and 85%, was missed. For the 50 with this case's charges, the mean error was −1.0, with a standard deviation of 2.2. For the 6 with this ion, the mean error was −1.4, with a standard deviation of 2.6. Too few have this ligand to give an error for those.", "scatter": "Independent searches of one solute's outer waters scatter by about 6 kJ/mol, which here is a standard deviation of about 1.4 in the value.", "pKa": {"ωB97M-V": 15.2, "PBE0-D3(BJ)": 12.2, "r²SCAN-D4": 12.2}, "agreement": "The 3 methods agree in sign, and span 3.0, or 20% of ωB97M-V's value. They share the structures and the model of the water, whose errors aren't in that spread."}, {"model": "with no outer waters", "equation": "[Ca(C₂O₄)(H₂O)₆] + H₂O ⇌ [Ca(C₂O₄)(OH)(H₂O)₆]⁻ + H⁺", "known_error": "Against 184 pKa values of complexes and oxoacids that were measured, or follow from measured constants, ωB97M-V's values with no outer waters were 3.7 powers of ten off on average (61% of their mean size), with a mean error of −1.6. The other methods' average misses were: PBE0-D3(BJ) 3.7, r²SCAN-D4 3.6, LC-ωPBE-D3(BJ) 3.8, CCSD(T) 4.3 (on 98). Between like-charged cases that differ only in the ion or the ligand, the 1583 changes were off by 91% of their measured mean size, and 87% of the 1256 of a power of ten or more had the right sign. Within one oxidation state, the 564 changes were off by 118% of their measured mean size, and 85% of the 363 of a power of ten or more had the right sign. The check of ωB97M-V, whose marks were 2 powers of ten, 50% and 85%, was missed. For the 51 with this case's charges, the mean error was −1.4, with a standard deviation of 3.9. For the 6 with this ion, the mean error was −0.5, with a standard deviation of 2.7. Too few have this ligand to give an error for those.", "pKa": {"ωB97M-V": 19.7, "PBE0-D3(BJ)": 20.4, "r²SCAN-D4": 18.4, "LC-ωPBE-D3(BJ)": 22.5}, "agreement": "The 4 methods agree in sign, and span 4.1, or 21% of ωB97M-V's value. They share the structures and the model of the water, whose errors aren't in that spread.", "in_another_continuum": {"ωB97M-V in C-PCM": 17.2}}], "free_energy's_parts_kJ_per_mol": {"ωB97M-V energy in a vacuum": 1188.0, "ωB97M-V SMD solvation": 36.8, "the protons' cited hydration": -1112.5, "B3LYP-D4 nuclear motion, with spin and symmetry": 0.0, "total with no outer waters": 112.3, "ωB97M-V change to the model with outer waters": -25.7, "total with 12 outer waters": 86.6}, "species": [{"species": "[Ca(C₂O₄)(H₂O)₆]", "spin": "singlet", "coordination_number": 8, "shape": "dodecahedral", "bonds_to_the_centre": [{"donor": "carboxyl O of C₂O₄", "B3LYP-D4_lengths_Å": [2.374, 2.41], "ωB97M-V_bond_orders": [0.07, 0.06]}, {"donor": "H₂O", "B3LYP-D4_lengths_Å": [2.453, 2.467, 2.474, 2.51, 2.517, 2.541], "ωB97M-V_bond_orders": [0.06, 0.06, 0.06, 0.05, 0.05, 0.04]}], "ωB97M-V_charges_e": {"Ca": 1.74, "C₂O₄": -1.9, "H₂O, on average": 0.03}, "most_positive_proton": {"on": "O", "ωB97M-V_charge_e": 0.424, "B3LYP-D4_bond_length_Å": 0.969}, "ωB97M-V_levels_eV": {"highest filled": -9.367, "lowest empty": 0.466}, "ωB97M-V_dipole_D": 31.91, "ωB97M-V_SMD_solvation_energy_kJ_per_mol": -399.2, "B3LYP-D4_zero_point_energy_kJ_per_mol": 437.1, "symmetry_number": 1, "searched": {"relaxations by the learned potential": 660, "constitutions ranked by DFT": 86, "forms that DFT began to relax": 11}, "other_forms": [{"form": "[Ca(C₂O₄)(H₂O)₅]", "spin": "singlet", "shape": "pentagonal bipyramidal", "donors": {"carboxyl O of C₂O₄": 2, "H₂O": 5}, "free_energy_above_it_with_no_outer_waters_kJ_per_mol": {"ωB97M-V": -8.2, "PBE0-D3(BJ)": -11.8, "r²SCAN-D4": -6.7, "LC-ωPBE-D3(BJ)": -13.7}}, {"form": "[Ca(C₂O₄)(H₂O)₄]", "spin": "singlet", "shape": "octahedral", "donors": {"carboxyl O of C₂O₄": 2, "H₂O": 4}, "free_energy_above_it_with_no_outer_waters_kJ_per_mol": {"ωB97M-V": 1.6, "PBE0-D3(BJ)": -7.2, "r²SCAN-D4": 4.9, "LC-ωPBE-D3(BJ)": -9.7}}], "B3LYP-D4_harmonic_wavenumbers_cm⁻¹": "25 36 43 46 53 63 67 90 92 99 107 108 117 120 126 132 142 145 148 164 168 177 181 182 188 199 228 242 247 250 267 275 280 328 336 361 371 383 388 410 425 474 499 572 765 864 890 1344 1455 1565 1573 1574 1576 1576 1578 1629 1634 3746 3769 3771 3772 3773 3774 3834 3847 3848 3851 3852 3853", "B3LYP-D4_atoms_Å": "Ca 0.000 0.000 0.000; O 0.150 0.265 2.391; C -0.880 0.568 3.063; O -0.937 0.709 4.301; C -2.198 0.779 2.221; O -3.244 1.091 2.823; O -2.080 0.609 0.970; O 1.290 -0.717 -1.960; O -0.753 1.629 -1.755; O -1.685 -1.180 -1.449; O -0.224 -2.333 0.772; O 2.305 -0.683 0.823; O 1.165 2.166 0.261; H 2.235 -0.927 -1.910; H 1.160 -0.331 -2.839; H -1.600 1.422 -2.178; H -0.816 2.567 -1.518; H -1.486 -1.321 -2.387; H -2.578 -0.802 -1.440; H -0.504 -3.016 0.144; H 0.473 -2.745 1.304; H 3.077 -0.183 0.518; H 2.220 -0.457 1.764; H 1.818 2.254 0.972; H 1.546 2.642 -0.492", "forms_compared_with_outer_waters": {"about": "Each is from its own search, and as DFT left it. Their free energies are by ωB97M-V and the learned potential's vibrations, and are unsure by about 10 kJ/mol. ", "forms": [{"form": "[Ca(C₂O₄)(H₂O)₆]", "spin": "singlet", "shape": "square antiprismatic", "donors": {"carboxyl O of C₂O₄": 2, "H₂O": 6}, "free_energy_kJ_per_mol": 0}, {"form": "[Ca(C₂O₄)(H₂O)₅]", "spin": "singlet", "shape": "capped trigonal prismatic", "donors": {"carboxyl O of C₂O₄": 2, "H₂O": 5}, "free_energy_kJ_per_mol": 15}]}, "its_clusters_with_outer_waters": [{"hydrogen_bonds_given_to_the_outer_waters": 10, "hydrogen_bonds_taken_from_them": 7, "ωB97M-V_charge_on_them_e": 0.05, "B3LYP-D4_bonds_to_the_centre_Å": {"carboxyl O of C₂O₄": [2.4, 2.431], "H₂O": [2.447, 2.497, 2.507, 2.541, 2.557, 2.563]}, "ωB97M-V_chemical_potential_less_that_with_no_outer_waters_kJ_per_mol": -4.6}], "the_first_cluster's_B3LYP-D4_atoms_Å": "Ca 0.000 0.000 0.000; O 0.059 0.259 2.385; C -0.895 0.764 3.022; O -0.913 0.979 4.263; C -2.153 1.152 2.172; O -3.123 1.685 2.747; O -2.062 0.884 0.937; O 0.949 -1.292 -1.915; O -0.753 1.230 -2.119; O -1.795 -1.456 -1.094; O 0.347 -2.296 0.944; O 2.480 -0.080 0.549; O 0.734 2.333 0.064; H 1.706 -1.850 -1.646; H 1.255 -0.729 -2.660; H -1.603 0.886 -2.466; H -0.941 2.175 -1.905; H -1.186 -1.813 -1.763; H -2.470 -0.947 -1.601; H -0.435 -2.888 0.905; H 1.086 -2.777 0.529; H 3.002 0.527 0.004; H 2.695 0.172 1.481; H 1.142 2.686 0.891; H 0.059 2.982 -0.220; O -2.180 -3.453 0.729; H -2.221 -2.785 0.004; H -2.307 -4.309 0.294; O -3.373 0.282 -2.498; H -4.017 0.158 -3.211; H -3.711 1.013 -1.922; O 2.843 -2.639 -0.378; H 2.946 -1.754 0.044; H 3.729 -3.026 -0.430; O 1.526 0.261 5.254; H 1.728 0.855 5.993; H 0.623 0.534 4.939; O 1.287 0.673 -3.846; H 0.549 1.021 -3.286; H 2.031 1.272 -3.683; O -3.693 2.261 -0.687; H -3.111 1.726 -0.080; H -4.449 2.495 -0.105; O 1.922 3.162 2.392; H 2.429 2.360 2.663; H 2.588 3.857 2.276; O -5.359 2.664 1.515; H -6.070 2.015 1.623; H -4.575 2.266 1.975; O -2.795 1.905 6.023; H -3.595 2.175 5.550; H -2.185 1.592 5.312; O -1.380 3.724 -1.145; H -2.302 3.422 -0.981; H -1.431 4.485 -1.768; O -1.389 5.877 -2.885; H -1.267 5.600 -3.807; H -2.223 6.373 -2.890; O 3.096 0.766 3.093; H 2.565 0.540 3.904; H 4.025 0.734 3.363"}, {"species": "[Ca(C₂O₄)(OH)(H₂O)₆]⁻", "spin": "singlet", "coordination_number": 8, "shape": "distorted dodecahedral", "bonds_to_the_centre": [{"donor": "carboxyl O of C₂O₄", "B3LYP-D4_lengths_Å": [2.383], "ωB97M-V_bond_orders": [0.07]}, {"donor": "OH", "B3LYP-D4_lengths_Å": [2.407], "ωB97M-V_bond_orders": [0.06]}, {"donor": "H₂O", "B3LYP-D4_lengths_Å": [2.444, 2.472, 2.517, 2.551, 2.597, 2.631], "ωB97M-V_bond_orders": [0.06, 0.06, 0.05, 0.05, 0.04, 0.04]}], "ωB97M-V_charges_e": {"Ca": 1.76, "C₂O₄": -1.77, "H₂O, on average": -0.04, "OH": -0.72}, "most_positive_proton": {"on": "O", "ωB97M-V_charge_e": 0.423, "B3LYP-D4_bond_length_Å": 0.969}, "ωB97M-V_levels_eV": {"highest filled": -9.203, "lowest empty": 0.586}, "ωB97M-V_dipole_D": 23.12, "ωB97M-V_SMD_solvation_energy_kJ_per_mol": -393.2, "B3LYP-D4_zero_point_energy_kJ_per_mol": 479.3, "symmetry_number": 0.5, "searched": {"relaxations by the learned potential": 220, "constitutions ranked by DFT": 32, "forms that DFT began to relax": 9}, "other_forms": [{"form": "[Ca(C₂O₄)(OH)(H₂O)₄]⁻", "spin": "singlet", "shape": "capped trigonal prismatic", "donors": {"carboxyl O of C₂O₄": 2, "OH": 1, "H₂O": 4}, "free_energy_above_it_with_no_outer_waters_kJ_per_mol": {"ωB97M-V": -23.4, "PBE0-D3(BJ)": -23.2, "r²SCAN-D4": -14.1, "LC-ωPBE-D3(BJ)": -31.5}}, {"form": "[Ca(C₂O₄)(OH)(H₂O)₅]⁻", "spin": "singlet", "shape": "capped trigonal prismatic", "donors": {"carboxyl O of C₂O₄": 1, "H₂O": 5, "OH": 1}, "free_energy_above_it_with_no_outer_waters_kJ_per_mol": {"ωB97M-V": -2.4, "PBE0-D3(BJ)": -6.1, "r²SCAN-D4": -0.5, "LC-ωPBE-D3(BJ)": -7.8}}], "B3LYP-D4_harmonic_wavenumbers_cm⁻¹": "12i 11i 42 50 64 74 81 97 108 112 121 130 133 140 148 152 170 180 185 203 207 219 224 250 261 277 279 298 309 321 324 329 350 356 360 368 416 430 446 454 503 516 525 706 725 767 791 855 877 908 970 996 1331 1495 1572 1572 1576 1582 1586 1602 1609 1627 2892 2978 3384 3466 3510 3768 3796 3819 3819 3819 3821 3832 3848", "B3LYP-D4_atoms_Å": "Ca 0.000 0.000 0.000; O -2.335 -0.107 0.467; C -3.028 0.944 0.604; O -3.480 1.643 -0.335; C -3.265 1.431 2.054; O -2.216 1.761 2.695; O -4.435 1.470 2.486; O -1.114 1.405 -1.815; O -0.248 -1.429 -2.196; O 0.225 -2.394 0.110; O -0.125 2.274 0.961; O 2.220 -0.998 0.908; O -0.207 -0.210 2.500; O 1.806 1.048 -1.270; H -2.038 1.537 -1.499; H -1.190 0.768 -2.542; H 0.525 -1.510 -2.773; H -0.088 -2.066 -1.426; H -0.342 -2.957 0.654; H -0.325 3.005 0.357; H -0.857 2.271 1.625; H 1.608 -1.772 0.693; H 2.970 -1.079 0.301; H -0.913 0.427 2.748; H 0.556 0.027 3.048; H 2.647 0.596 -1.438; H 1.589 1.502 -2.099", "forms_compared_with_outer_waters": {"about": "Each is from its own search, and as DFT left it. Their free energies are by ωB97M-V and the learned potential's vibrations, and are unsure by about 10 kJ/mol. ", "forms": [{"form": "[Ca(C₂O₄)(OH)(H₂O)₅]⁻", "spin": "singlet", "shape": "pentagonal bipyramidal", "donors": {"carboxyl O of C₂O₄": 1, "H₂O": 5, "OH": 1}, "free_energy_kJ_per_mol": 0}, {"form": "[Ca(C₂O₄)(OH)(H₂O)₃]⁻", "spin": "singlet", "shape": "octahedral", "donors": {"carboxyl O of C₂O₄": 2, "OH": 1, "H₂O": 3}, "free_energy_kJ_per_mol": 4}]}, "its_clusters_with_outer_waters": [{"its_form_in_this_cluster": {"form": "[Ca(C₂O₄)(OH)(H₂O)₅]⁻", "spin": "singlet", "shape": "pentagonal bipyramidal", "donors": {"carboxyl O of C₂O₄": 1, "H₂O": 5, "OH": 1}}, "hydrogen_bonds_given_to_the_outer_waters": 7, "hydrogen_bonds_taken_from_them": 8, "ωB97M-V_charge_on_them_e": -0.29, "B3LYP-D4_bonds_to_the_centre_Å": {"carboxyl O of C₂O₄": [2.469], "OH": [2.277], "H₂O": [2.463, 2.465, 2.477, 2.493, 2.536]}, "ωB97M-V_chemical_potential_less_that_with_no_outer_waters_kJ_per_mol": -28.3}], "the_first_cluster's_B3LYP-D4_atoms_Å": "Ca 0.000 0.000 0.000; O -2.383 -0.261 0.590; C -3.187 0.717 0.612; O -3.825 1.146 -0.379; C -3.350 1.459 1.967; O -2.272 1.725 2.582; O -4.508 1.738 2.341; O -1.409 1.004 -1.854; O 0.786 -1.885 -3.517; O 0.425 -2.035 -0.929; O -0.141 2.308 0.888; O 2.262 -0.260 0.942; O -0.258 -0.298 2.462; O 1.473 1.111 -1.631; H -2.359 0.964 -1.622; H -1.325 0.611 -2.759; H 1.659 -1.452 -3.569; H 0.617 -1.956 -2.515; H -0.114 -2.833 -0.790; H -0.415 2.945 0.187; H -0.878 2.273 1.540; H 2.826 -0.866 0.418; H 2.753 0.564 1.102; H -1.034 0.275 2.634; H 0.452 0.059 3.044; H 2.163 0.570 -2.088; H 0.990 1.559 -2.341; O -1.152 -0.249 -4.232; H -0.375 -0.857 -4.040; H -0.947 0.219 -5.055; O -1.029 3.645 -1.327; H -0.455 4.144 -1.926; H -1.111 2.736 -1.710; O -3.769 3.947 -0.651; H -3.914 2.986 -0.516; H -2.827 3.992 -0.914; O -3.531 -1.483 -3.673; H -2.685 -1.064 -3.962; H -3.651 -2.242 -4.263; O -3.291 -2.323 -1.036; H -2.949 -1.556 -0.522; H -3.352 -2.011 -1.969; O -4.817 3.021 4.790; H -3.879 3.070 5.068; H -4.752 2.573 3.914; O 2.980 -2.274 -0.771; H 1.952 -2.306 -0.818; H 3.293 -3.181 -0.650; O -1.987 2.821 5.053; H -1.508 3.654 4.926; H -2.085 2.443 4.142; O 2.406 2.422 1.896; H 1.496 2.526 1.525; H 2.758 3.318 2.001; O 1.690 0.884 4.066; H 2.416 0.282 4.288; H 2.052 1.471 3.359; O -1.463 -4.304 -0.657; H -1.417 -4.836 -1.465; H -2.156 -3.618 -0.841; O 3.267 -0.579 -2.829; H 4.171 -0.322 -3.064; H 3.345 -1.255 -2.106"}], "run_times": ["a search by a learned potential (OrbMol-v2, with a cheap continuum), with single points by B3LYP-D4 in C-PCM water in PySCF (28 atoms): 787 s on 16 vCPUs (AMD EPYC).", "relaxation of the likeliest forms by B3LYP-D4 in C-PCM water, in PySCF, 3 runs (27 to 28 atoms): 643 to 1,475 s each on 16 vCPUs (AMD EPYC, Intel Xeon).", "a search by a learned potential (OrbMol-v2, with a cheap continuum), with single points and forces by B3LYP-D4 in C-PCM water in PySCF, 3 runs (27 to 28 atoms): 746 to 914 s each on 16 vCPUs (AMD EPYC).", "a search by a learned potential (OrbMol-v2, with a cheap continuum), with single points by B3LYP-D4 in C-PCM water in PySCF (3 atoms): 18 s on 8 vCPUs (AMD EPYC).", "relaxation of the likeliest forms by B3LYP-D4 in C-PCM water, in PySCF (3 atoms): 17 s on 4 vCPUs (AMD EPYC).", "vibrations by B3LYP-D4 in C-PCM water, in PySCF (3 atoms): 5 s on 4 vCPUs (AMD EPYC).", "def2-TZVPD single points in PySCF, in four functionals in SMD water, and in ωB97M-V also in C-PCM and a vacuum, 8 runs (3 to 25 atoms): 11 to 1,269 s each on 4 vCPUs (AMD EPYC, Intel Xeon).", "def2-TZVPD single points in PySCF, in four functionals in SMD water, and in ωB97M-V also in C-PCM and a vacuum, 2 runs (27 to 28 atoms): 612 to 920 s each on 8 vCPUs (AMD EPYC).", "vibrations by B3LYP-D4 in C-PCM water, in PySCF, 6 runs (19 to 27 atoms): 428 to 1,372 s each on 16 vCPUs (AMD EPYC, Intel Xeon).", "relaxation of the likeliest forms by B3LYP-D4 in C-PCM water, in PySCF (22 atoms): 234 s on 8 vCPUs (AMD EPYC).", "a search of outer waters by a learned potential (OrbMol-v2, with a cheap continuum), 4 runs (57 to 63 atoms): 769 to 1,887 s each on 32 vCPUs (AMD EPYC, Intel Xeon).", "relaxation with outer waters by B3LYP-D4 in C-PCM water, in PySCF, 2 runs (57 to 58 atoms): 831 to 1,971 s each on 16 vCPUs (AMD EPYC).", "def2-TZVPD single points in PySCF, in three functionals in SMD water, 4 runs (57 to 63 atoms): 882 to 1,348 s each on 32 vCPUs (AMD EPYC).", "relaxation with outer waters by B3LYP-D4 in C-PCM water, in PySCF, 2 runs (61 to 63 atoms): 896 to 1,475 s each on 32 vCPUs (AMD EPYC, Intel Xeon).", "vibrations with outer waters by B3LYP-D4 in C-PCM water, in PySCF, 7 runs (61 to 63 atoms): 2,052 to 3,388 s each on 32 vCPUs (AMD EPYC, Intel Xeon)."]}